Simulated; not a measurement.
{"formula": "BiFe2OsO8", "space_group": "Cmmm", "property": "Mössbauer parameters", "of": {"nucleus": "189Os"}, "method": {"name": "r²SCAN", "program": "dft", "known_error": "These runs use the DFT code's usual PAW data, as the ground state did."}, "notes": ["The parameters are for atoms at rest. Velocities are for the γ ray of 36.2 keV. They are calculated without the U, on the structure and in the magnetic order that r²SCAN+U gave. The coupling is eQVzz, for the ground level's tabulated quadrupole moment Q of +860 mb (Stone, IAEA, INDC(NDS)-0833, 2021).", "The hyperfine field rests on the calculated magnetic order, leaves out its orbital and dipolar parts, which can be as large, and isn't given as a value. It has hardly been tested at this nucleus, and may be several times off.", "The isomer shift is against a source of ¹⁸⁹Ir, from the density at the nucleus by a straight line that is fitted to the measured shifts of 5 sites. So few sites, none of them in an alloy, make the known error itself unsure, and three of them are complex ions, which we calculated in salts of our own choice. We haven't compared this nucleus's calculated couplings with measured ones.", "Spin–orbit coupling is left out, which can move the gradients at and beside Bi and Os. In our tests it moved some heavy elements' by next to nothing, and Bi's in Bi₂Se₃ by over half.", "The gradients are those of the magnetic state, whose order, uneven filling of the orbitals or slight distortion can give a site a gradient or an asymmetry that the structure's symmetry forbids.", "The gradient at Os depends on how its open d shell is filled, which spin–orbit coupling, left out here, can change. In our tests on four salts of Fe with nearly degenerate d orbitals, the splittings were mostly 1.6 to 3 times too large.", "The remaining notes are on the crystal's structure and ground state.", "The magnetic orders were compared without spin–orbit coupling, which is strong on Os, and can change which is lowest.", "r²SCAN+U can choose the wrong magnetic order, or give one to a crystal that really has none."], "caution": "The crystal's structure or ground state is in some doubt; see the notes after the results.", "values": {"sites": {"Os": {"isomer_shift_mm_per_s": -0.61, "quadrupole_coupling_mm_per_s": -17.69, "Vzz_1e21_V_per_m2": -24.8, "asymmetry": 0.07, "Vzz_axis": "along c", "contact_hyperfine_field_T": null}}}, "structure": {"cell": {"a": 6.545, "b": 6.586, "c": 6.39}, "sites": [["Bi", "2a", 0, 0, 0], ["Fe", "4l", 0, 0.5, 0.2532], ["Os", "2d", 0, 0, 0.5], ["O", "4g", 0.3211, 0, 0], ["O", "4h", 0.2878, 0, 0.5], ["O", "8n", 0, 0.198, 0.2754]], "relaxed_in": "r²SCAN+U (U = 2.5 eV on Fe)", "starting_structure": "a calculated one from the Alexandria database"}, "ground_state": {"method": "r²SCAN+U", "program": "dft", "energy_above_hull_meV_per_atom": 66, "magnetic_order": "antiferromagnetic"}, "notes_on_the_results": {"notes": ["At Os the calculation gives a contact hyperfine field of size 63.1 T.", "By Löwdin's projections in the DFT code, Os's d orbitals hold 5.69 electrons, and dxy + dx²−y² − (dxz + dyz)/2 − dz² is −0.33, with z along the axis of Vzz. These counts move charge from anions to cations, so they compare only between sites with like neighbours, and to about 0.03 electron. A positive imbalance makes Vzz more positive, but uneven p orbitals, which aren't counted, often outweigh it.", "The remaining notes are on the crystal's structure and ground state.", "The electrons with a U may settle in several states, and this is the lowest that a search found in this cell.", "The crystal comes out as a metal with its U, which suits insulators: a U favours moments, and an order of charges or orbitals that would open a gap can be missed."]}, "run_times": {"this_property": ["r²SCAN single point with electric field gradients (24 atoms, 726 k-points, spin-polarised): 4.7 min on 16 vCPUs (Intel Xeon).", "r²SCAN single point with electric field gradients on a coarser k-mesh as a check (24 atoms, 324 k-points, spin-polarised): 78 s on 16 vCPUs (Intel Xeon).", "r²SCAN single point (24 atoms, 32 k-points, spin-polarised): 66 s on 4 vCPUs (Intel Xeon).", "r²SCAN single point, 2 runs (24 atoms, 324 k-points, spin-polarised): 84 s to 1.8 min each on 16 vCPUs (Intel Xeon).", "Together these used 2.5 vCPU-hours."]}}